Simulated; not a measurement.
{"formula": "NaInSe2", "space_group": "R-3m", "property": "relaxed structure and ground state", "method": {"name": "PBEsol", "program": "VASP 6.6.1", "in_general": "The crystal is relaxed with density functional theory in VASP, a plane-wave PAW code, using PBEsol, a GGA functional, with spin. DFT starts from a learned potential's guess (PET-MAD or PET-OMat) where that lies near the starting structure, and from the starting structure too where the guess goes far. A few collinear magnetic orders are tried wherever a moment survives, and the relaxation keeps the starting symmetry unless such an order lowers it. All this is at 0 K, for perfectly ordered crystals, without zero-point energy, spin–orbit coupling, a Hubbard U or long-range dispersion forces. VASP gives the energies, forces and stresses, and our own optimiser moves the atoms and the cell, with the stress corrected for the finite cutoff."}, "values": {"volume_Å3_per_atom": 23.81, "density_g_per_cm3": 5.16, "formation_energy_eV_per_atom": -0.802, "band_gap_eV": 1.01, "least_direct_gap_eV": 1.21, "magnetic_order": "none"}, "structure": {"cell": {"a": 3.971, "c": 20.916}, "sites": [["Na", "3a", 0, 0, 0], ["In", "3b", 0, 0, 0.5], ["Se", "6c", 0, 0, 0.2402]], "relaxed_in": "PBEsol", "starting_structure": "a measured one from the Crystallography Open Database", "before_relaxation": {"space_group": "R-3m", "cell": {"a": 3.972, "c": 20.89}, "sites": [["Na", "3a", 0, 0, 0], ["In", "3b", 0, 0, 0.5], ["Se", "6c", 0, 0, 0.24]]}}, "measured": ["Measured at an unlisted temperature: a = 3.972 Å and c = 20.890 Å (Hoppe et al., Zeitschrift für anorganische und allgemeine Chemie 309, 49, 1961; COD 1537426). The relaxed volume is 0.1% larger. In the measured cell, the relaxed fractional coordinates put every atom within 0.01 Å of its measured place."], "notes_on_the_results": {"notes": ["Relaxed NaInSe₂: space group R-3m, 4 atoms in the primitive cell, 23.81 Å³ per atom, 5.16 g/cm³", "Neighbours: Na has 6 Se at 3.01 Å [NaSe₆ octahedron, angles 83 to 97°]. In has 6 Se at 2.76 Å [InSe₆ octahedron]. Se has 3 In at 2.76 Å and 3 Na at 3.01 Å. The shortest Na–Na distance is 3.97 Å and In–In 3.97 Å.", "Formation energy: −0.802 eV per atom, from bcc Na (space group Im-3m), tetragonal In (space group I4/mmm) and trigonal Se (space group P3_121).", "Magnetism: no moments survive from a start with parallel spins.", "Band gap (PBEsol): 1.01 eV, indirect, from a point near k = (0, 0.13, 1.08) to the zone-boundary point k = (0, 0.5, 1). The least direct gap is 1.21 eV, at Γ. Here k is in the reciprocal axes of the conventional cell."]}, "run_times": {"this_calculation": ["VASP, PBEsol single point, 2 runs (4 atoms): 9 s (242 k-points) and 11 s (64 k-points, spin-polarised, light settings) on 16 vCPUs (AMD EPYC).", "The learned potential PET-OMat, finite-difference Hessian to precondition DFT's relaxation (4 atoms): 7 s on 4 vCPUs (AMD EPYC).", "VASP, PBEsol relaxation (4 atoms, 64 k-points, 3 steps): 17 s on 16 vCPUs (AMD EPYC).", "VASP, PBEsol single point with band energies (4 atoms, 108 k-points, bands at 160 k-points): 22 s on 16 vCPUs (Intel Xeon).", "Together these used 16 vCPU-minutes."]}}